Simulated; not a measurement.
{"formula": "EuY(BO3)2", "space_group": "R-3", "property": "magnetic ground state among collinear orders", "method": {"name": "r²SCAN", "program": "dft", "known_error": "On compounds whose moments are Eu's in our tests, it told rightly whether a magnet has a net moment or is an antiferromagnet in 40 of 65, gave a net moment to 25 of the 51 antiferromagnets, and gave moments to all 6 that have no magnetic order. Its competing phases and elements may have used any of our builds. Put on one zero, their energies agreed within 0.13 meV per atom in nine of ten, but about one magnetic run in fifty ended in another state."}, "notes": ["The moments are spins alone, and a site's is that within a sphere whose radius is about 0.4 of its atom's shortest bond.", "r²SCAN puts Eu's filled 4f levels too high, which narrows the gap of a compound of divalent Eu or closes it, and its volume can be 5% too small. It also binds trivalent Eu too weakly, by about 0.6 eV for each Eu atom beyond its usual error, in our test against measurement.", "Beside the open 4f shell of trivalent Ce, Eu or Yb, the gap in r²SCAN usually opens at the 4f levels, and was 4 to 8 times too narrow in our tests on five oxides."], "caution": "Some of these results are doubtful; see the notes after them.", "values": {"magnetic_order": "ferromagnetic", "kind_of_order_is_decided_in_this_method": false, "net_moment_μB_per_formula_unit": 6.0, "magnetisation_T": 0.57, "site_moments_μB": {"Eu": 5.98}, "list_of_orders_from_another_structure_or_filling": [{"order": "parallel spins", "energy_meV_per_magnetic_atom": 0}, {"order": "spins opposed in none of the Eu–Eu pairs at 4.98 Å, none at 5.01 Å and all at 6.34 Å", "energy_meV_per_magnetic_atom": 0.1}, {"order": "spins opposed in none of the Eu–Eu pairs at 4.98 Å, all at 5.01 Å and half at 6.34 Å", "energy_meV_per_magnetic_atom": 0.7}, {"order": "spins opposed in all of the Eu–Eu pairs at 4.98 Å, none at 5.01 Å and half at 6.34 Å", "energy_meV_per_magnetic_atom": 1.1}]}, "structure": {"cell": {"a": 5.009, "c": 16.936}, "sites": [["Eu", "3a", 0, 0, 0], ["Y", "3b", 0, 0, 0.5], ["B", "6c", 0, 0, 0.2483], ["O", "18f", 0.0081, 0.279, 0.2485]], "relaxed_in": "r²SCAN", "starting_structure": "a calculated one from the Alexandria database"}, "ground_state": {"method": "r²SCAN", "program": "dft", "energy_above_hull_meV_per_atom": 47}, "notes_on_the_results": {"notes": ["By their coarse meshes of k-points, the list's energies can be several meV off.", "The runs in the list of orders had another structure, spin state or filling of the orbitals than the ground state, so their energies don't measure the coupling of its spins.", "Its Eu has a moment of about 6 μB, which marks it as trivalent, or nearly so. The real trivalent ion has no moment in its ground state, since its orbital moment, which is left out here, cancels its spin. r²SCAN also puts its one empty majority-spin 4f level at or just above the Fermi level, which closes any real gap or makes it far too narrow.", "The magnetic order is undecided, since the lowest states are too close to rank with confidence. One of them has opposed spins and no net moment, and the values are for another.", "This is the lowest state found from 11 collinear starts. The list's distances and energies, per Eu, are from rougher runs with fewer k-points, on one structure close to the final one. With the two compared states relaxed and with the full k-points, the best other state lies 0.2 meV per Eu higher. In the rougher runs, an opposed order at +0.7 meV per Eu has a gap in r²SCAN that is 0.17 eV wider than parallel spins'. The list leaves out further states, from +1.5 up.", "Parallel spins gain 141 meV per Eu on leaving the crystal's symmetry, under which the electrons share a degenerate level's orbitals equally. That comes from filling some of those orbitals rather than others, together with the distortion, and mostly from the filling if the atoms hardly move.", "Spin–orbit coupling, which the search of orders leaves out, splits an f shell's levels by itself, so the real crystal may gain nothing by distorting.", "A distortion to a lower symmetry strains the crystal by up to 0.9% and shifts atoms by up to 0.02 Å, which is averaged out in the structure that is given."]}}